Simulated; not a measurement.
{"formula": "HfIr2", "space_group": "I4_1/amd", "property": "Mössbauer parameters", "of": {"nucleus": "193Ir"}, "method": {"name": "r²SCAN", "program": "dft", "known_error": "These runs use's own PAW data, which differ from the ground state's."}, "notes": ["Spin–orbit coupling is left out, which can move the gradients at and beside Hf and Ir. In our tests it moved some heavy elements' by next to nothing, and Bi's in Bi₂Se₃ by over half."], "caution": "Some of these results are doubtful; see the notes after them.", "structure": {"origin_choice": 2, "cell": {"a": 3.937, "c": 24.713}, "sites": [["Hf", "8e", 0, 0.25, 0.2982], ["Ir", "8e", 0, 0.25, 0.1247], ["Ir", "8e", 0, 0.25, 0.7931]], "relaxed_in": "r²SCAN", "starting_structure": "a calculated one from the Open Quantum Materials Database"}, "values": {"sites": {"Ir1": {"isomer_shift_mm_per_s": 0.58, "quadrupole_splitting_mm_per_s": -0.9, "Vzz_1e21_V_per_m2": -5.79, "asymmetry": 0.12, "Vzz_axis": "at right angles to c"}, "Ir2": {"isomer_shift_mm_per_s": 0.59, "quadrupole_splitting_mm_per_s": 1.14, "Vzz_1e21_V_per_m2": 7.03, "asymmetry": 0.58, "Vzz_axis": "at right angles to c"}}, "mean_isomer_shift_mm_per_s": 0.59}, "ground_state": {"method": "r²SCAN", "program": "dft", "energy_above_hull_meV_per_atom": 0, "magnetic_order": "none"}, "notes_on_the_results": {"notes": ["The parameters are for atoms at rest. Velocities are for the γ ray of 73 keV. The splitting has the sign of eQVzz, for the ground level's tabulated quadrupole moment Q of +751 mb (Stone, IAEA, INDC(NDS)-0833, 2021). A site's number counts its element's sites in the structure's order.", "At Ir1, a coarser mesh of k-points changes the quadrupole splitting by 0.07 mm/s.", "At Ir2, a coarser mesh of k-points changes the quadrupole splitting by 0.10 mm/s.", "By Löwdin's projections in the DFT code, Ir1's d orbitals hold 7.95 electrons, and dxy + dx²−y² − (dxz + dyz)/2 − dz² is +0.02, with z along the axis of Vzz; Ir2's d orbitals hold 7.97 electrons, and dxy + dx²−y² − (dxz + dyz)/2 − dz² is −0.07, with z along the axis of Vzz. These counts move charge from anions to cations, so they compare only between sites with like neighbours, and to about 0.03 electron. A positive imbalance makes Vzz more positive, but uneven p orbitals, which aren't counted, often outweigh it.", "The isomer shift is against Ir metal, from the density at the nucleus by a straight line that is fitted to the measured shifts of 7 sites. So few sites make the known error itself unsure, and five of them are complex ions, which we calculated in salts of our own choice."]}, "run_times": {"this_property": ["r²SCAN single point with electric field gradients (12 atoms, 1,024 k-points): 2.9 min on 4 vCPUs (Intel Xeon).", "r²SCAN single point with electric field gradients on a coarser k-mesh as a check (12 atoms, 484 k-points): 2.4 min on 4 vCPUs (Intel Xeon).", "r²SCAN single point (12 atoms, 484 k-points): 38 s on 4 vCPUs (AMD EPYC).", "Together these used 24 vCPU-minutes."]}}